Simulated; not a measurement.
{"formula": "ScMo2O7F", "space_group": "P2/c", "property": "spin–orbit splittings at the band edges", "method": {"name": "r²SCAN with spin–orbit coupling", "program": "dft", "known_error": "In our tests on 11 semiconductors with no atom heavier than tellurium, r²SCAN's split-off energies were typically 5% under the measured ones (in Carrier and Wei, arXiv:cond-mat/0403409), while its gaps are usually too narrow, and its spin splittings have had only one test against measurement (Sakano et al., arXiv:1205.3005)."}, "notes": ["The bands, and so the gap, were made self-consistent with spin–orbit coupling, with no atom moved.", "The crystal has an inversion, which with time reversal keeps every level twofold, so no band's spins are split.", "Coordinates of k are in the reciprocal axes of the conventional cell.", "The remaining notes are on the crystal's structure and ground state.", "The gap in r²SCAN is typically 20 to 30% too narrow, by our tests."], "values": {"r²SCAN_gap_without_the_coupling_eV": 2.95, "r²SCAN_gap_with_the_coupling_eV": 2.95, "valence_top_at": "near k = (0.5, 0.17, 0)", "conduction_bottom_at": "Γ", "valence_spin_splitting_meV": 0, "valence_spin_splitting_coefficient_α_eV_Å": 0, "conduction_spin_splitting_meV": 0, "conduction_spin_splitting_coefficient_α_eV_Å": 0}, "structure": {"cell": {"a": 4.054, "b": 6.325, "c": 11.219, "beta": 90.32}, "sites": [["Sc", "2e", 0, 0.2154, 0.25], ["Mo", "4g", 0.0908, 0.3185, 0.5927], ["O", "2e", 0, 0.5608, 0.25], ["O", "4g", 0.0018, 0.3458, 0.069], ["O", "4g", 0.0153, 0.0574, 0.6325], ["O", "4g", 0.4875, 0.3334, 0.9046], ["F", "2f", 0.5, 0.2138, 0.25]], "relaxed_in": "r²SCAN", "starting_structure": "a guess, made by putting other elements into another crystal's structure, and relaxing or resizing it with learned potentials"}, "ground_state": {"method": "r²SCAN", "program": "dft", "energy_above_hull_meV_per_atom": 0, "magnetic_order": "none"}, "notes_on_the_results": {"notes": ["Without the coupling, neither edge is a threefold level that lies clear of the other bands, so no split-off energy is given."]}, "run_times": {"this_property": ["r²SCAN+SOC single point with band energies (22 atoms, 30 k-points, with a search for the band edges over many further k-points): 53 s on 16 vCPUs (Intel Xeon)."]}}